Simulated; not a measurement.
{"formula": "HfZr3Cu2", "space_group": "P4mm", "property": "relaxed structure and formation energy", "method": {"name": "r²SCAN", "program": "dft", "known_error": "On alloys and other crystals with few anions or none in our tests, it missed measured formation enthalpies by 0.05 eV per atom and volumes by 1.5% on average. Its competing phases and elements may have used one too. Put on one zero, their energies agreed within 0.13 meV per atom in nine of ten, but about one magnetic run in fifty ended in another state."}, "notes": ["A learned potential took the relaxation's first steps, and DFT finished it. No distortion of lower symmetry was looked for, except any that an order of spins or orbitals brings, so the crystal may be unstable against one.", "The values with spin–orbit coupling rest on a further run, with no atom moved. All the others leave it out.", "The hull is built from a list of measured and predicted phases of these elements, in the same method. Most of those were relaxed by a learned potential and then loosely by DFT, which in a few left the potential's cell as it was.", "In our tests the cohesive energies of 22 transition metals missed by 0.4 eV per atom on average, and a compound carries its elements' errors in proportion.", "The states at the Fermi level are averaged over about 0.1 eV.", "A label such as Zr1 counts that element's sites, in the structure's order.", "The formation energy is relative to hcp Hf, ω-Zr (lower in r²SCAN than its usual form) and fcc Cu.", "Our list of phases has no other structure of this formula, so none was compared."], "values": {"formation_energy_eV_per_atom": -0.135, "energy_above_hull_meV_per_atom": 0, "cohesive_energy_eV_per_atom": 5.34, "band_gap_eV": 0.0, "states_at_fermi_level_per_eV_per_atom": 0.48, "unenhanced_sommerfeld_coefficient_mJ_per_K2_per_mol_of_atoms": 1.14, "density_g_per_cm3": 8.39, "volume_Å3_per_atom": 19.12, "magnetic_order": "none", "formation_energy_with_spin_orbit_eV_per_atom": -0.137, "band_gap_with_spin_orbit_eV": 0.0, "states_at_fermi_level_with_spin_orbit_per_eV_per_atom": 0.48, "dimensions_of_bonding": 3, "is_polar": true, "nearest_neighbours_Å": {"Hf–Cu": 2.79, "Zr–Cu": 2.84}, "neighbours": {"Hf": "4 Cu at 2.79 Å, 5 Zr (4 at 3.10 and 1 at 3.42 Å) and 4 Hf at 3.20 Å", "Zr1": "4 Cu at 2.89 Å, 8 Zr (4 at 3.13 and 4 at 3.20 Å) and 1 Hf at 3.42 Å", "Zr2": "4 Cu at 2.84 Å and 9 Zr (4 at 3.13, 4 at 3.20 and 1 at 3.48 Å)", "Zr3": "4 Cu at 2.87 Å, 4 Hf at 3.10 Å and 5 Zr (4 at 3.20 and 1 at 3.48 Å)", "Cu1": "8 Zr (4 at 2.84 and 4 at 2.87 Å) and 4 Cu at 3.20 Å [distorted cuboctahedron]", "Cu2": "4 Hf at 2.79 Å, 4 Zr at 2.89 Å and 4 Cu at 3.20 Å [distorted cuboctahedron]"}, "lowest_mixture_of_other_formulas": [{"formula": "Zr2Cu", "space_group": "I4/mmm", "share_of_atoms": 0.5, "formation_energy_eV_per_atom": -0.128, "structure_is_from": "the Materials Project"}, {"formula": "HfZrCu", "space_group": "I4mm", "share_of_atoms": 0.5, "formation_energy_eV_per_atom": -0.143, "structure_is_from": "OQMD"}], "energy_above_that_mixture_meV_per_atom": 0}, "structure": {"cell": {"a": 3.203, "c": 11.184}, "sites": [["Hf", "1a", 0, 0, 0], ["Zr", "1a", 0, 0, 0.3062], ["Zr", "1b", 0.5, 0.5, 0.4999], ["Zr", "1b", 0.5, 0.5, 0.8109], ["Cu", "1a", 0, 0, 0.6537], ["Cu", "1b", 0.5, 0.5, 0.1458]], "relaxed_in": "r²SCAN", "before_relaxation": {"source": "a calculated one, made by putting other elements into a structure from the Materials Project or the Crystallography Open Database and relaxing it with the learned potential PET-OMat", "space_group": "P4mm", "cell": {"a": 3.207, "c": 11.243}, "sites": [["Hf", "1a", 0, 0, 0], ["Zr", "1a", 0, 0, 0.3073], ["Zr", "1b", 0.5, 0.5, 0.5009], ["Zr", "1b", 0.5, 0.5, 0.8125], ["Cu", "1a", 0, 0, 0.6557], ["Cu", "1b", 0.5, 0.5, 0.1473]]}}, "notes_on_the_results": {"notes": ["The relaxed crystal is itself among the listed phases, one from OQMD.", "No lower state came from starting with parallel spins."]}, "run_times": {"relaxation_and_ground_state": ["r²SCAN single point, 5 runs (6 atoms): from 11 s (256 k-points, light settings) to 20 s (726 k-points) on 4 vCPUs (AMD EPYC), summing to 86 s.", "r²SCAN relaxation (6 atoms, 324 k-points, 5 steps): 33 s on 4 vCPUs (AMD EPYC).", "r²SCAN relaxation (6 atoms, 726 k-points, 4 steps): 12 s on 16 vCPUs (AMD EPYC).", "r²SCAN single point with band energies (6 atoms, 392 k-points, bands at 196 k-points): 35 s on 4 vCPUs (AMD EPYC).", "r²SCAN single point with density of states (6 atoms, 243 k-points, 1,944-point k-mesh for the density of states): 21 s on 4 vCPUs (AMD EPYC).", "r²SCAN+SOC single point with density of states (6 atoms, 243 k-points, 1,944-point k-mesh for the density of states): 33 s on 16 vCPUs (Intel Xeon).", "Together these used 24 vCPU-minutes."]}}